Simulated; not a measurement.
{"formula": "BiSb3Te3S3", "space_group": "Cm", "property": "piezoelectric response", "method": {"name": "r²SCAN+rVV10, from the Berry phases and stresses of strained cells, the Born charges and the vibrations at Γ, at 0 K, with the response to a field in r²SCAN", "program": "dft", "known_error": "In our tests of r²SCAN on three crystals like wurtzite, d₃₃ was 2 to 20% from the measured one, and a soft crystal's coefficients, or those whose electrons' and atoms' parts largely cancel, can be much further off."}, "notes": ["The values leave out spin–orbit coupling.", "The remaining notes are on the crystal's structure and ground state.", "The ground state's two gaps alone don't show whether spin–orbit coupling has inverted the bands.", "Without spin–orbit coupling, the gap in r²SCAN+rVV10 of a compound of Pb, Bi or Po can be far wider than the real one, as it is in PbTe and Bi₂Te₃.", "With spin–orbit coupling a gap in r²SCAN+rVV10 is usually too narrow, unless the bands are inverted, so it needn't be nearer the real one than the gap without."], "caution": "The crystal's structure or ground state is in some doubt; see the notes after the results.", "structure": {"cell": {"a": 20.288, "b": 4.116, "c": 7.189, "beta": 97.54}, "sites": [["Bi", "2a", 0, 0, 0], ["Sb", "2a", 0.1739, 0, 0.3884], ["Sb", "2a", 0.4909, 0, 0.5049], ["Sb", "2a", 0.6637, 0, 0.9106], ["Te", "2a", 0.4063, 0, 0.7968], ["Te", "2a", 0.757, 0, 0.5866], ["Te", "2a", 0.9064, 0, 0.3058], ["S", "2a", 0.0842, 0, 0.715], ["S", "2a", 0.2341, 0, 0.0977], ["S", "2a", 0.5848, 0, 0.1845]], "relaxed_in": "r²SCAN+rVV10", "starting_structure": "a calculated one, made by putting other elements into a structure from the Materials Project or the Crystallography Open Database and relaxing it with the learned potential PET-OMat"}, "values": {"largest_longitudinal_e_C_per_m2": null, "largest_longitudinal_d_pC_per_N": null, "largest_shear_d_pC_per_N": null, "size_of_hydrostatic_d_pC_per_N": null, "largest_longitudinal_g_mV_m_per_N": null, "largest_thickness_coupling_k2_percent": null, "largest_shear_thickness_coupling_k2_percent": null, "largest_clamped_film_e31f_C_per_m2": null, "largest_harvesting_figure_GPa": null, "e_C_per_m2": null, "d_pC_per_N": null}, "ground_state": {"method": "r²SCAN+rVV10", "program": "dft", "energy_above_hull_meV_per_atom": 31, "magnetic_order": "none"}, "notes_on_the_results": {"notes": ["No reliable coefficients were found. A vibration at Γ is imaginary, at 48i cm⁻¹, so in r²SCAN+rVV10 the crystal would distort, unless zero-point motion or heat holds it. The response to a strain is given only at a minimum. That vibration's kinetic energy is 70% Sb and 24% S. Moving the atoms along the vibration at 48i cm⁻¹ would lower the space group to P1.", "The remaining notes are on the crystal's structure and ground state.", "The crystal's relaxation moved far from the starting structure."]}, "run_times": {"this_property": ["r²SCAN+rVV10 finite-difference Γ-point phonons with their ground state (10 atoms, 144 k-points): 3.7 min on 16 vCPUs (AMD EPYC).", "r²SCAN DFPT permittivity and Born charges with their ground state (10 atoms, 144 k-points, further k-points of its own for the field's response): 2.1 min on 16 vCPUs (AMD EPYC).", "Together these used 93 vCPU-minutes."]}}